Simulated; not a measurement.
{"series": "the step X• + H₂ → X–H + H (X is the site's own atom), at the dangling bonds in a stack of Al₂O₃ on Ga-terminated GaAs(001)", "what_changes": "the site", "about": "These values are gathered from the members' own records, and the series may have further members that aren't given here. A pair of members is compared in the methods that have both. The methods disagree on it if two put it in opposite orders, each by more than any stated margin, and it's otherwise too close to tell if one is within that margin. Signs are counted likewise. A percentage is null where the mean size is within the margin. Agreement between methods doesn't show that they're right.", "quantities": [{"quantity": "the barrier from the start, in eV", "methods_and_checks": ["Plane-wave PAW DFT, with waves that fade out about a cutoff of 510 eV and end at 561, the one k-point (¼, ¼, ¼) and 0.01 eV of Gaussian smearing. A learned potential proposed each route, and r²SCAN and HSE06 each relaxed its ends and its elastic band, unless a member's note says otherwise. The other hybrids are single points on HSE06's path, and the other functionals on r²SCAN's. Each member has its own lowest route, so the partner atoms can differ, as well as what the series changes. A route has a start and an end. Each is this route's own local minimum, with the reactants or the products side by side, and their lowest form can lie well under it. A site alone was relaxed once from the clean stack's structure, with no search for lower forms. Against 10 measured activation energies of H₂'s reaction with dangling bonds and of the H's loss, with zero-point terms, HSE06 was 0.35 eV off on average (16% of their size). That missed our marks, but beat predicting no change between like cases. The others' mean misses were: HISS 0.36 eV (17%), r²SCAN 0.39 eV (18%). At the Si and Ge of a channel, its barriers counted from H₂ in the gas were on average 0.33 eV too low (21%), and its energies to free an H atom 0.48 eV too high (18%). Some of the measured barriers count from H₂ dissolved in the oxide, which could move that first error by 0.1 eV (6%) either way. Those are all in Si, SiGe, SiC or SiO₂, and no other material's, passivant's or step's energy was checked."], "members": [{"member": "a dangling bond on Ga, backed by two As and one O, at H115, 0.8 Å into the GaAs from interface 1, the upper cation-terminated (001) face of GaAs under Al₂O₃", "note": "In HSE06 and r²SCAN the H that is given off ends bonded to As90 and Ga98, and not as a free atom. In r²SCAN the start's H₂ is stretched, so it is bound to the site and not free.", "HSE06": 0.72, "HISS": 0.8, "LC-ωPBE": 0.81, "r²SCAN": 0.67, "r²SCAN+rVV10": 0.67, "RPBE": 0.7}, {"member": "a dangling bond on Ga, backed by two As and one O, at H121, 0.5 Å into the GaAs from interface 2, the lower cation-terminated (001) face of GaAs under Al₂O₃", "note": "In HSE06 and r²SCAN the H that is given off ends bonded to Ga6, and not as a free atom.", "HSE06": 0.63, "HISS": 0.65, "LC-ωPBE": 0.65, "r²SCAN": 0.58, "r²SCAN+rVV10": 0.6, "RPBE": 0.71}], "agreement": {"margin": 0.05, "all methods": {"on_each_member's_sign": {"agree": 2, "disagree": 0}, "on_each_pair's_order": {"agree": 0, "disagree": 0, "too_close_to_tell": 1}}, "HISS against HSE06": {"on_each_member's_sign": {"agree": 2, "disagree": 0}, "on_each_pair's_order": {"agree": 1, "disagree": 0}, "mean_difference": 0.05, "mean_absolute_difference_as_percent_of_the_mean_size": 7.4, "mean_absolute_difference_in_changes_between_members_as_percent_of_their_mean_size": 66.7}, "LC-ωPBE against HSE06": {"on_each_member's_sign": {"agree": 2, "disagree": 0}, "on_each_pair's_order": {"agree": 1, "disagree": 0}, "mean_difference": 0.055, "mean_absolute_difference_as_percent_of_the_mean_size": 8.1, "mean_absolute_difference_in_changes_between_members_as_percent_of_their_mean_size": 77.8}, "r²SCAN against HSE06": {"on_each_member's_sign": {"agree": 2, "disagree": 0}, "on_each_pair's_order": {"agree": 1, "disagree": 0}, "mean_difference": -0.05, "mean_absolute_difference_as_percent_of_the_mean_size": 7.4, "mean_absolute_difference_in_changes_between_members_as_percent_of_their_mean_size": 0.0}, "r²SCAN+rVV10 against HSE06": {"on_each_member's_sign": {"agree": 2, "disagree": 0}, "on_each_pair's_order": {"agree": 1, "disagree": 0}, "mean_difference": -0.04, "mean_absolute_difference_as_percent_of_the_mean_size": 5.9, "mean_absolute_difference_in_changes_between_members_as_percent_of_their_mean_size": 22.2}, "RPBE against HSE06": {"on_each_member's_sign": {"agree": 2, "disagree": 0}, "on_each_pair's_order": {"agree": 0, "disagree": 0, "too_close_to_tell": 1}, "mean_difference": 0.03, "mean_absolute_difference_as_percent_of_the_mean_size": 7.4, "mean_absolute_difference_in_changes_between_members_as_percent_of_their_mean_size": 111.1}}}, {"quantity": "the reverse barrier, in eV", "methods_and_checks": ["Plane-wave PAW DFT, with waves that fade out about a cutoff of 510 eV and end at 561, the one k-point (¼, ¼, ¼) and 0.01 eV of Gaussian smearing. A learned potential proposed each route, and r²SCAN and HSE06 each relaxed its ends and its elastic band, unless a member's note says otherwise. The other hybrids are single points on HSE06's path, and the other functionals on r²SCAN's. Each member has its own lowest route, so the partner atoms can differ, as well as what the series changes. A route has a start and an end. Each is this route's own local minimum, with the reactants or the products side by side, and their lowest form can lie well under it. A site alone was relaxed once from the clean stack's structure, with no search for lower forms. Against 10 measured activation energies of H₂'s reaction with dangling bonds and of the H's loss, with zero-point terms, HSE06 was 0.35 eV off on average (16% of their size). That missed our marks, but beat predicting no change between like cases. The others' mean misses were: HISS 0.36 eV (17%), r²SCAN 0.39 eV (18%). At the Si and Ge of a channel, its barriers counted from H₂ in the gas were on average 0.33 eV too low (21%), and its energies to free an H atom 0.48 eV too high (18%). Some of the measured barriers count from H₂ dissolved in the oxide, which could move that first error by 0.1 eV (6%) either way. Those are all in Si, SiGe, SiC or SiO₂, and no other material's, passivant's or step's energy was checked."], "members": [{"member": "a dangling bond on Ga, backed by two As and one O, at H115, 0.8 Å into the GaAs from interface 1, the upper cation-terminated (001) face of GaAs under Al₂O₃", "note": "In HSE06 and r²SCAN the H that is given off ends bonded to As90 and Ga98, and not as a free atom. In r²SCAN the start's H₂ is stretched, so it is bound to the site and not free.", "HSE06": 0.85, "HISS": 1.05, "LC-ωPBE": 1.2, "r²SCAN": 0.81, "r²SCAN+rVV10": 0.78, "RPBE": 0.59}, {"member": "a dangling bond on Ga, backed by two As and one O, at H121, 0.5 Å into the GaAs from interface 2, the lower cation-terminated (001) face of GaAs under Al₂O₃", "note": "In HSE06 and r²SCAN the H that is given off ends bonded to Ga6, and not as a free atom.", "HSE06": 0.56, "HISS": 0.76, "LC-ωPBE": 1.0, "r²SCAN": 0.5, "r²SCAN+rVV10": 0.49, "RPBE": 0.31}], "agreement": {"margin": 0.05, "all methods": {"on_each_member's_sign": {"agree": 2, "disagree": 0}, "on_each_pair's_order": {"agree": 1, "disagree": 0}}, "HISS against HSE06": {"on_each_member's_sign": {"agree": 2, "disagree": 0}, "on_each_pair's_order": {"agree": 1, "disagree": 0}, "mean_difference": 0.2, "mean_absolute_difference_as_percent_of_the_mean_size": 28.4, "mean_absolute_difference_in_changes_between_members_as_percent_of_their_mean_size": 0.0}, "LC-ωPBE against HSE06": {"on_each_member's_sign": {"agree": 2, "disagree": 0}, "on_each_pair's_order": {"agree": 1, "disagree": 0}, "mean_difference": 0.395, "mean_absolute_difference_as_percent_of_the_mean_size": 56.0, "mean_absolute_difference_in_changes_between_members_as_percent_of_their_mean_size": 31.0}, "r²SCAN against HSE06": {"on_each_member's_sign": {"agree": 2, "disagree": 0}, "on_each_pair's_order": {"agree": 1, "disagree": 0}, "mean_difference": -0.05, "mean_absolute_difference_as_percent_of_the_mean_size": 7.1, "mean_absolute_difference_in_changes_between_members_as_percent_of_their_mean_size": 6.9}, "r²SCAN+rVV10 against HSE06": {"on_each_member's_sign": {"agree": 2, "disagree": 0}, "on_each_pair's_order": {"agree": 1, "disagree": 0}, "mean_difference": -0.07, "mean_absolute_difference_as_percent_of_the_mean_size": 9.9, "mean_absolute_difference_in_changes_between_members_as_percent_of_their_mean_size": 0.0}, "RPBE against HSE06": {"on_each_member's_sign": {"agree": 2, "disagree": 0}, "on_each_pair's_order": {"agree": 1, "disagree": 0}, "mean_difference": -0.255, "mean_absolute_difference_as_percent_of_the_mean_size": 36.2, "mean_absolute_difference_in_changes_between_members_as_percent_of_their_mean_size": 3.4}}}, {"quantity": "the reaction energy, in eV", "methods_and_checks": ["Plane-wave PAW DFT, with waves that fade out about a cutoff of 510 eV and end at 561, the one k-point (¼, ¼, ¼) and 0.01 eV of Gaussian smearing. A learned potential proposed each route, and r²SCAN and HSE06 each relaxed its ends and its elastic band, unless a member's note says otherwise. The other hybrids are single points on HSE06's path, and the other functionals on r²SCAN's. Each member has its own lowest route, so the partner atoms can differ, as well as what the series changes. A route has a start and an end. Each is this route's own local minimum, with the reactants or the products side by side, and their lowest form can lie well under it. A site alone was relaxed once from the clean stack's structure, with no search for lower forms. Against 10 measured activation energies of H₂'s reaction with dangling bonds and of the H's loss, with zero-point terms, HSE06 was 0.35 eV off on average (16% of their size). That missed our marks, but beat predicting no change between like cases. The others' mean misses were: HISS 0.36 eV (17%), r²SCAN 0.39 eV (18%). At the Si and Ge of a channel, its barriers counted from H₂ in the gas were on average 0.33 eV too low (21%), and its energies to free an H atom 0.48 eV too high (18%). Some of the measured barriers count from H₂ dissolved in the oxide, which could move that first error by 0.1 eV (6%) either way. Those are all in Si, SiGe, SiC or SiO₂, and no other material's, passivant's or step's energy was checked."], "members": [{"member": "a dangling bond on Ga, backed by two As and one O, at H115, 0.8 Å into the GaAs from interface 1, the upper cation-terminated (001) face of GaAs under Al₂O₃", "note": "In HSE06 and r²SCAN the H that is given off ends bonded to As90 and Ga98, and not as a free atom. In r²SCAN the start's H₂ is stretched, so it is bound to the site and not free.", "HSE06": -0.13, "HISS": -0.25, "LC-ωPBE": -0.39, "r²SCAN": -0.14, "r²SCAN+rVV10": -0.12, "RPBE": 0.11}, {"member": "a dangling bond on Ga, backed by two As and one O, at H121, 0.5 Å into the GaAs from interface 2, the lower cation-terminated (001) face of GaAs under Al₂O₃", "note": "In HSE06 and r²SCAN the H that is given off ends bonded to Ga6, and not as a free atom.", "HSE06": 0.07, "HISS": -0.11, "LC-ωPBE": -0.35, "r²SCAN": 0.08, "r²SCAN+rVV10": 0.11, "RPBE": 0.4}], "agreement": {"margin": 0.05, "all methods": {"on_each_member's_sign": {"agree": 0, "disagree": 2}, "on_each_pair's_order": {"agree": 0, "disagree": 0, "too_close_to_tell": 1}}, "HISS against HSE06": {"on_each_member's_sign": {"agree": 1, "disagree": 1}, "on_each_pair's_order": {"agree": 1, "disagree": 0}, "mean_difference": -0.15, "mean_absolute_difference_as_percent_of_the_mean_size": 150.0, "mean_absolute_difference_in_changes_between_members_as_percent_of_their_mean_size": 30.0}, "LC-ωPBE against HSE06": {"on_each_member's_sign": {"agree": 1, "disagree": 1}, "on_each_pair's_order": {"agree": 0, "disagree": 0, "too_close_to_tell": 1}, "mean_difference": -0.34, "mean_absolute_difference_as_percent_of_the_mean_size": 340.0, "mean_absolute_difference_in_changes_between_members_as_percent_of_their_mean_size": 80.0}, "r²SCAN against HSE06": {"on_each_member's_sign": {"agree": 2, "disagree": 0}, "on_each_pair's_order": {"agree": 1, "disagree": 0}, "mean_difference": 0.0, "mean_absolute_difference_as_percent_of_the_mean_size": 10.0, "mean_absolute_difference_in_changes_between_members_as_percent_of_their_mean_size": 10.0}, "r²SCAN+rVV10 against HSE06": {"on_each_member's_sign": {"agree": 2, "disagree": 0}, "on_each_pair's_order": {"agree": 1, "disagree": 0}, "mean_difference": 0.025, "mean_absolute_difference_as_percent_of_the_mean_size": 25.0, "mean_absolute_difference_in_changes_between_members_as_percent_of_their_mean_size": 15.0}, "RPBE against HSE06": {"on_each_member's_sign": {"agree": 1, "disagree": 1}, "on_each_pair's_order": {"agree": 1, "disagree": 0}, "mean_difference": 0.285, "mean_absolute_difference_as_percent_of_the_mean_size": 285.0, "mean_absolute_difference_in_changes_between_members_as_percent_of_their_mean_size": 45.0}}}, {"quantity": "the top's height over the separated reactants, with the site neutral, any molecule in the gas and any carrier at the band edge of GaAs, in eV", "methods_and_checks": ["Plane-wave PAW DFT, with waves that fade out about a cutoff of 510 eV and end at 561, the one k-point (¼, ¼, ¼) and 0.01 eV of Gaussian smearing. A learned potential proposed each route, and r²SCAN and HSE06 each relaxed its ends and its elastic band, unless a member's note says otherwise. The other hybrids are single points on HSE06's path, and the other functionals on r²SCAN's. Each member has its own lowest route, so the partner atoms can differ, as well as what the series changes. A route has a start and an end. Each is this route's own local minimum, with the reactants or the products side by side, and their lowest form can lie well under it. A site alone was relaxed once from the clean stack's structure, with no search for lower forms. Against 10 measured activation energies of H₂'s reaction with dangling bonds and of the H's loss, with zero-point terms, HSE06 was 0.35 eV off on average (16% of their size). That missed our marks, but beat predicting no change between like cases. The others' mean misses were: HISS 0.36 eV (17%), r²SCAN 0.39 eV (18%). At the Si and Ge of a channel, its barriers counted from H₂ in the gas were on average 0.33 eV too low (21%), and its energies to free an H atom 0.48 eV too high (18%). Some of the measured barriers count from H₂ dissolved in the oxide, which could move that first error by 0.1 eV (6%) either way. Those are all in Si, SiGe, SiC or SiO₂, and no other material's, passivant's or step's energy was checked."], "members": [{"member": "a dangling bond on Ga, backed by two As and one O, at H115, 0.8 Å into the GaAs from interface 1, the upper cation-terminated (001) face of GaAs under Al₂O₃", "note": "In HSE06 and r²SCAN the H that is given off ends bonded to As90 and Ga98, and not as a free atom. In r²SCAN the start's H₂ is stretched, so it is bound to the site and not free.", "HSE06": 1.24, "HISS": 1.27, "LC-ωPBE": 1.31, "r²SCAN": 1.12, "r²SCAN+rVV10": 1.02, "RPBE": 1.53}, {"member": "a dangling bond on Ga, backed by two As and one O, at H121, 0.5 Å into the GaAs from interface 2, the lower cation-terminated (001) face of GaAs under Al₂O₃", "note": "In HSE06 and r²SCAN the H that is given off ends bonded to Ga6, and not as a free atom.", "HSE06": 0.97, "HISS": 0.94, "LC-ωPBE": 0.95, "r²SCAN": 0.85, "r²SCAN+rVV10": 0.76, "RPBE": 1.31}], "agreement": {"margin": 0.05, "all methods": {"on_each_member's_sign": {"agree": 2, "disagree": 0}, "on_each_pair's_order": {"agree": 1, "disagree": 0}}, "HISS against HSE06": {"on_each_member's_sign": {"agree": 2, "disagree": 0}, "on_each_pair's_order": {"agree": 1, "disagree": 0}, "mean_difference": 0.0, "mean_absolute_difference_as_percent_of_the_mean_size": 2.7, "mean_absolute_difference_in_changes_between_members_as_percent_of_their_mean_size": 22.2}, "LC-ωPBE against HSE06": {"on_each_member's_sign": {"agree": 2, "disagree": 0}, "on_each_pair's_order": {"agree": 1, "disagree": 0}, "mean_difference": 0.025, "mean_absolute_difference_as_percent_of_the_mean_size": 4.1, "mean_absolute_difference_in_changes_between_members_as_percent_of_their_mean_size": 33.3}, "r²SCAN against HSE06": {"on_each_member's_sign": {"agree": 2, "disagree": 0}, "on_each_pair's_order": {"agree": 1, "disagree": 0}, "mean_difference": -0.12, "mean_absolute_difference_as_percent_of_the_mean_size": 10.9, "mean_absolute_difference_in_changes_between_members_as_percent_of_their_mean_size": 0.0}, "r²SCAN+rVV10 against HSE06": {"on_each_member's_sign": {"agree": 2, "disagree": 0}, "on_each_pair's_order": {"agree": 1, "disagree": 0}, "mean_difference": -0.215, "mean_absolute_difference_as_percent_of_the_mean_size": 19.5, "mean_absolute_difference_in_changes_between_members_as_percent_of_their_mean_size": 3.7}, "RPBE against HSE06": {"on_each_member's_sign": {"agree": 2, "disagree": 0}, "on_each_pair's_order": {"agree": 1, "disagree": 0}, "mean_difference": 0.315, "mean_absolute_difference_as_percent_of_the_mean_size": 28.5, "mean_absolute_difference_in_changes_between_members_as_percent_of_their_mean_size": 18.5}}}, {"quantity": "the reaction energy between the separated reactants and products, in eV", "methods_and_checks": ["Plane-wave PAW DFT, with waves that fade out about a cutoff of 510 eV and end at 561, the one k-point (¼, ¼, ¼) and 0.01 eV of Gaussian smearing. A learned potential proposed each route, and r²SCAN and HSE06 each relaxed its ends and its elastic band, unless a member's note says otherwise. The other hybrids are single points on HSE06's path, and the other functionals on r²SCAN's. Each member has its own lowest route, so the partner atoms can differ, as well as what the series changes. A route has a start and an end. Each is this route's own local minimum, with the reactants or the products side by side, and their lowest form can lie well under it. A site alone was relaxed once from the clean stack's structure, with no search for lower forms. Against 10 measured activation energies of H₂'s reaction with dangling bonds and of the H's loss, with zero-point terms, HSE06 was 0.35 eV off on average (16% of their size). That missed our marks, but beat predicting no change between like cases. The others' mean misses were: HISS 0.36 eV (17%), r²SCAN 0.39 eV (18%). At the Si and Ge of a channel, its barriers counted from H₂ in the gas were on average 0.33 eV too low (21%), and its energies to free an H atom 0.48 eV too high (18%). Some of the measured barriers count from H₂ dissolved in the oxide, which could move that first error by 0.1 eV (6%) either way. Those are all in Si, SiGe, SiC or SiO₂, and no other material's, passivant's or step's energy was checked."], "members": [{"member": "a dangling bond on Ga, backed by two As and one O, at H115, 0.8 Å into the GaAs from interface 1, the upper cation-terminated (001) face of GaAs under Al₂O₃", "note": "In HSE06 and r²SCAN the H that is given off ends bonded to As90 and Ga98, and not as a free atom. In r²SCAN the start's H₂ is stretched, so it is bound to the site and not free.", "HSE06": 1.4, "HISS": 1.29, "LC-ωPBE": 1.19, "r²SCAN": 1.49, "r²SCAN+rVV10": 1.45, "RPBE": 1.71}, {"member": "a dangling bond on Ga, backed by two As and one O, at H121, 0.5 Å into the GaAs from interface 2, the lower cation-terminated (001) face of GaAs under Al₂O₃", "note": "In HSE06 and r²SCAN the H that is given off ends bonded to Ga6, and not as a free atom.", "HSE06": 1.31, "HISS": 1.19, "LC-ωPBE": 1.07, "r²SCAN": 1.39, "r²SCAN+rVV10": 1.36, "RPBE": 1.63}], "agreement": {"margin": 0.05, "all methods": {"on_each_member's_sign": {"agree": 2, "disagree": 0}, "on_each_pair's_order": {"agree": 1, "disagree": 0}}, "HISS against HSE06": {"on_each_member's_sign": {"agree": 2, "disagree": 0}, "on_each_pair's_order": {"agree": 1, "disagree": 0}, "mean_difference": -0.115, "mean_absolute_difference_as_percent_of_the_mean_size": 8.5, "mean_absolute_difference_in_changes_between_members_as_percent_of_their_mean_size": 11.1}, "LC-ωPBE against HSE06": {"on_each_member's_sign": {"agree": 2, "disagree": 0}, "on_each_pair's_order": {"agree": 1, "disagree": 0}, "mean_difference": -0.225, "mean_absolute_difference_as_percent_of_the_mean_size": 16.6, "mean_absolute_difference_in_changes_between_members_as_percent_of_their_mean_size": 33.3}, "r²SCAN against HSE06": {"on_each_member's_sign": {"agree": 2, "disagree": 0}, "on_each_pair's_order": {"agree": 1, "disagree": 0}, "mean_difference": 0.085, "mean_absolute_difference_as_percent_of_the_mean_size": 6.3, "mean_absolute_difference_in_changes_between_members_as_percent_of_their_mean_size": 11.1}, "r²SCAN+rVV10 against HSE06": {"on_each_member's_sign": {"agree": 2, "disagree": 0}, "on_each_pair's_order": {"agree": 1, "disagree": 0}, "mean_difference": 0.05, "mean_absolute_difference_as_percent_of_the_mean_size": 3.7, "mean_absolute_difference_in_changes_between_members_as_percent_of_their_mean_size": 0.0}, "RPBE against HSE06": {"on_each_member's_sign": {"agree": 2, "disagree": 0}, "on_each_pair's_order": {"agree": 1, "disagree": 0}, "mean_difference": 0.315, "mean_absolute_difference_as_percent_of_the_mean_size": 23.2, "mean_absolute_difference_in_changes_between_members_as_percent_of_their_mean_size": 11.1}}}]}